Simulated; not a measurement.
{"material": "amorphous Ti₀.₆Zr₀.₄O₂ on GaN", "family": "amorphous insulators on GaN and silicon carbide", "design": {"channel": "GaN", "host": "Ti", "guest": "Zr", "share": 0.4, "nitrogen": 0}, "what": "one periodic stack of amorphous Ti₀.₆Zr₀.₄O₂ and GaN(0001), with two interfaces", "formula": "Ga120Ti21Zr14H18N120O79", "method": "Quenched from the melt with the learned potential PET-MAD, and partly relaxed in r²SCAN with the channel's inner planes held. The barriers use this stack's line-up, HSE06 edges for the channel, and dielectric-dependent PBE0 edges for the vibrating glass. The channel is two mirrored halves, whose backs are capped with hydrogen and face each other across a gap.", "check_against_measurements": {"summary": "Barriers for holes were compared with 18 photoemission values from three groups, mostly of simple oxides on GaN. A change of insulator within one group's values was 0.63 eV off, against 1.03 eV for predicting no change, but among the metal oxides alone it was hardly better than predicting no change. Barriers for electrons failed the same check (1.6 eV off, no better than no change), and oxynitrides, the interface's own dipole and the other properties are unchecked.", "properties": {"barrier for holes": {"bar": "missed, with an error in a change of 0.63 eV, where 0.5 was allowed and predicting no change gives 1.03", "least_change_taken_as_resolved": "0.65 eV"}}, "failed": {"barrier for electrons": "an error in a change of 1.63 eV, against a bar of 0.50 and 1.60 for predicting no change"}}, "known_limit": "Against 12 measured cases on GaN and SiC, ten of this method's conduction edges were within about 0.8 eV, as often high as low. MgO's was about 3 eV too low, and that of an oxide of Al and Ti 1.5 eV too high. So a change in the barrier for electrons between insulators was no better than predicting none.", "caveats": ["By our own rule, a cell is partly crystallised if its cations' strongest Bragg peak is over half a perfect crystal's. Glassy ones have 0.15 to 0.4 of it, and some lie between.", "The hybrid's gaps of these glasses can miss those of real films by about 2 eV either way. Silica's is 9.9 eV against a measured 8.9 (Afanas'ev and Stesmans, 2000), and MgO's barriers on GaN are 2.3 eV for holes and 0.1 for electrons, against a measured 1.2 and 2.8 (Supardan and colleagues, 2019)."], "against_photoemission": "This very pair wasn't compared. In the check's TiO₂ on GaN, the insulator's conduction edge over the channel's valence edge is 0.53 eV above one group's measured value, and the barrier for holes is 0.34 eV above one group's measured value. This design may miss by another amount.", "quench_ps": 13.8, "partly_crystallised": false, "strongest_bragg_peak_of_the_cations": 0.323, "barriers_ev": {"electrons": 0.703, "holes": 1.111}, "r2scan_gap_at_one_k_point_ev": 2.365, "largest_force_left_ev_angstrom": 0.061, "structure_from_learned_potential": {"lattice_angstrom": [[9.567, 5.524, 0.0], [-9.567, 5.524, 0.0], [0.0, 0.0, 43.818]], "sites_fractional": [["Ga", 0.001, 0.501, 0.6395], ["Ga", 0.1697, 0.8341, 0.6394], ["Ga", 0.9976, 0.0027, 0.6402], ["Ga", 0.1669, 0.3328, 0.6396], ["Ga", 0.3309, 0.6656, 0.6413], ["Ga", 0.3304, 0.163, 0.6413], ["Ga", 0.5, 0.5001, 0.6404], ["Ga", 0.6692, 0.8308, 0.6423], ["Ga", 0.5033, 0.0003, 0.6404], ["Ga", 0.6687, 0.33, 0.6416], ["Ga", 0.8305, 0.6623, 0.6393], ["Ga", 0.8348, 0.1695, 0.6393], ["N", 0.1665, 0.6655, 0.6247], ["N", 0.3373, 0.0012, 0.6256], ["N", 0.1652, 0.1659, 0.6252], ["N", 0.3336, 0.4995, 0.6258], ["N", 0.5018, 0.8307, 0.6274], ["N", 0.5009, 0.332, 0.6277], ["N", 0.6662, 0.666, 0.6254], ["N", 0.829, 0.9988, 0.6259], ["N", 0.6675, 0.167, 0.6248], ["N", 0.8329, 0.4976, 0.6253], ["N", 0.9984, 0.8335, 0.6272], ["N", 0.0023, 0.3351, 0.6251], ["Ga", 0.1668, 0.6661, 0.5808], ["Ga", 0.3344, 0.0006, 0.5813], ["Ga", 0.1666, 0.1667, 0.581], ["Ga", 0.3333, 0.5001, 0.5813], ["Ga", 0.5005, 0.8328, 0.582], ["Ga", 0.5004, 0.3331, 0.5821], ["Ga", 0.6663, 0.6668, 0.5811], ["Ga", 0.8322, 0.9995, 0.5813], ["Ga", 0.6668, 0.167, 0.5809], ["Ga", 0.8331, 0.4992, 0.581], ["Ga", 0.9999, 0.8335, 0.5816], ["Ga", 0.0005, 0.3337, 0.5808], ["N", 0.0, 0.5, 0.5664], ["N", 0.1667, 0.8333, 0.5664], ["N", 0.0, 0.0, 0.5664], ["N", 0.1667, 0.3333, 0.5664], ["N", 0.3333, 0.6667, 0.5664], ["N", 0.3333, 0.1667, 0.5664], ["N", 0.5, 0.5, 0.5664], ["N", 0.6667, 0.8333, 0.5664], ["N", 0.5, 0.0, 0.5664], ["N", 0.6667, 0.3333, 0.5664], ["N", 0.8333, 0.6667, 0.5664], ["N", 0.8333, 0.1667, 0.5664], ["Ga", 0.0, 0.5, 0.5218], ["Ga", 0.1667, 0.8333, 0.5218], ["Ga", 0.0, 0.0, 0.5218], ["Ga", 0.1667, 0.3333, 0.5218], ["Ga", 0.3333, 0.6667, 0.5218], ["Ga", 0.3333, 0.1667, 0.5218], ["Ga", 0.5, 0.5, 0.5218], ["Ga", 0.6667, 0.8333, 0.5218], ["Ga", 0.5, 0.0, 0.5218], ["Ga", 0.6667, 0.3333, 0.5218], ["Ga", 0.8333, 0.6667, 0.5218], ["Ga", 0.8333, 0.1667, 0.5218], ["N", 0.1667, 0.6667, 0.5072], ["N", 0.3333, 1.0, 0.5072], ["N", 0.1667, 0.1667, 0.5072], ["N", 0.3333, 0.5, 0.5072], ["N", 0.5, 0.8333, 0.5072], ["N", 0.5, 0.3333, 0.5072], ["N", 0.6667, 0.6667, 0.5072], ["N", 0.8333, 1.0, 0.5072], ["N", 0.6667, 0.1667, 0.5072], ["N", 0.8333, 0.5, 0.5072], ["N", 0.0, 0.8333, 0.5072], ["N", 1.0, 0.3333, 0.5072], ["Ga", 0.1667, 0.6667, 0.4625], ["Ga", 0.3333, 1.0, 0.4625], ["Ga", 0.1667, 0.1667, 0.4625], ["Ga", 0.3333, 0.5, 0.4625], ["Ga", 0.5, 0.8333, 0.4625], ["Ga", 0.5, 0.3333, 0.4625], ["Ga", 0.6667, 0.6667, 0.4625], ["Ga", 0.8333, 1.0, 0.4625], ["Ga", 0.6667, 0.1667, 0.4625], ["Ga", 0.8333, 0.5, 0.4625], ["Ga", 0.0, 0.8333, 0.4625], ["Ga", 1.0, 0.3333, 0.4625], ["N", 0.0, 0.5, 0.4479], ["N", 0.1667, 0.8333, 0.4479], ["N", 0.0, 0.0, 0.4479], ["N", 0.1667, 0.3333, 0.4479], ["N", 0.3333, 0.6667, 0.4479], ["N", 0.3333, 0.1667, 0.4479], ["N", 0.5, 0.5, 0.4479], ["N", 0.6667, 0.8333, 0.4479], ["N", 0.5, 0.0, 0.4479], ["N", 0.6667, 0.3333, 0.4479], ["N", 0.8333, 0.6667, 0.4479], ["N", 0.8333, 0.1667, 0.4479], ["Ga", 0.0, 0.5, 0.4032], ["Ga", 0.1667, 0.8333, 0.4032], ["Ga", 0.0, 0.0, 0.4032], ["Ga", 0.1667, 0.3333, 0.4032], ["Ga", 0.3333, 0.6667, 0.4032], ["Ga", 0.3333, 0.1667, 0.4032], ["Ga", 0.5, 0.5, 0.4032], ["Ga", 0.6667, 0.8333, 0.4032], ["Ga", 0.5, 0.0, 0.4032], ["Ga", 0.6667, 0.3333, 0.4032], ["Ga", 0.8333, 0.6667, 0.4032], ["Ga", 0.8333, 0.1667, 0.4032], ["N", 0.1667, 0.6667, 0.3886], ["N", 0.3333, 1.0, 0.3886], ["N", 0.1667, 0.1667, 0.3886], ["N", 0.3333, 0.5, 0.3886], ["N", 0.5, 0.8333, 0.3886], ["N", 0.5, 0.3333, 0.3886], ["N", 0.6667, 0.6667, 0.3886], ["N", 0.8333, 1.0, 0.3886], ["N", 0.6667, 0.1667, 0.3886], ["N", 0.8333, 0.5, 0.3886], ["N", 0.0, 0.8333, 0.3886], ["N", 1.0, 0.3333, 0.3886], ["H", 0.3333, 1.0, 0.3653], ["H", 0.1667, 0.1667, 0.3653], ["H", 0.3333, 0.5, 0.3653], ["H", 0.5, 0.8333, 0.3653], ["H", 0.6667, 0.6667, 0.3653], ["H", 0.6667, 0.1667, 0.3653], ["H", 0.8333, 0.5, 0.3653], ["H", 0.0, 0.8333, 0.3653], ["H", 1.0, 0.3333, 0.3653], ["Ga", 0.0043, 0.504, 0.0006], ["Ga", 0.1673, 0.8363, 0.0021], ["Ga", 0.9974, 0.0001, 0.9976], ["Ga", 0.171, 0.3377, 0.0015], ["Ga", 0.3357, 0.6725, 0.0028], ["Ga", 0.3362, 0.1737, 0.9975], ["Ga", 0.5002, 0.503, 0.9996], ["Ga", 0.6677, 0.838, 0.9986], ["Ga", 0.5052, 0.007, 0.0015], ["Ga", 0.673, 0.34, 0.0008], ["Ga", 0.8366, 0.6702, 0.0004], ["Ga", 0.8387, 0.173, 0.9994], ["N", 0.1672, 0.6698, 0.0162], ["N", 0.3357, 0.0066, 0.0137], ["N", 0.1653, 0.1654, 0.0135], ["N", 0.3358, 0.5056, 0.0157], ["N", 0.5045, 0.839, 0.0155], ["N", 0.5037, 0.3369, 0.0141], ["N", 0.6685, 0.6709, 0.0133], ["N", 0.8346, 0.0035, 0.0136], ["N", 0.6729, 0.1736, 0.0153], ["N", 0.8383, 0.5054, 0.0154], ["N", 0.0001, 0.8381, 0.015], ["N", 0.0038, 0.3376, 0.0151], ["Ga", 0.1663, 0.6666, 0.06], ["Ga", 0.334, 0.0016, 0.0588], ["Ga", 0.1662, 0.1654, 0.0585], ["Ga", 0.3338, 0.5006, 0.0597], ["Ga", 0.5013, 0.8342, 0.0596], ["Ga", 0.5002, 0.3334, 0.0588], ["Ga", 0.6667, 0.6674, 0.0585], ["Ga", 0.8339, 0.0004, 0.0584], ["Ga", 0.6682, 0.168, 0.0594], ["Ga", 0.8342, 0.5008, 0.0595], ["Ga", 0.9996, 0.8343, 0.0593], ["Ga", 0.0002, 0.3337, 0.0593], ["N", 0.0, 0.5, 0.0739], ["N", 0.1667, 0.8333, 0.0739], ["N", 0.0, 0.0, 0.0739], ["N", 0.1667, 0.3333, 0.0739], ["N", 0.3333, 0.6667, 0.0739], ["N", 0.3333, 0.1667, 0.0739], ["N", 0.5, 0.5, 0.0739], ["N", 0.6667, 0.8333, 0.0739], ["N", 0.5, 0.0, 0.0739], ["N", 0.6667, 0.3333, 0.0739], ["N", 0.8333, 0.6667, 0.0739], ["N", 0.8333, 0.1667, 0.0739], ["Ga", 0.0, 0.5, 0.1185], ["Ga", 0.1667, 0.8333, 0.1185], ["Ga", 0.0, 0.0, 0.1185], ["Ga", 0.1667, 0.3333, 0.1185], ["Ga", 0.3333, 0.6667, 0.1185], ["Ga", 0.3333, 0.1667, 0.1185], ["Ga", 0.5, 0.5, 0.1185], ["Ga", 0.6667, 0.8333, 0.1185], ["Ga", 0.5, 0.0, 0.1185], ["Ga", 0.6667, 0.3333, 0.1185], ["Ga", 0.8333, 0.6667, 0.1185], ["Ga", 0.8333, 0.1667, 0.1185], ["N", 0.1667, 0.6667, 0.1332], ["N", 0.3333, 1.0, 0.1332], ["N", 0.1667, 0.1667, 0.1332], ["N", 0.3333, 0.5, 0.1332], ["N", 0.5, 0.8333, 0.1332], ["N", 0.5, 0.3333, 0.1332], ["N", 0.6667, 0.6667, 0.1332], ["N", 0.8333, 1.0, 0.1332], ["N", 0.6667, 0.1667, 0.1332], ["N", 0.8333, 0.5, 0.1332], ["N", 0.0, 0.8333, 0.1332], ["N", 1.0, 0.3333, 0.1332], ["Ga", 0.1667, 0.6667, 0.1778], ["Ga", 0.3333, 1.0, 0.1778], ["Ga", 0.1667, 0.1667, 0.1778], ["Ga", 0.3333, 0.5, 0.1778], ["Ga", 0.5, 0.8333, 0.1778], ["Ga", 0.5, 0.3333, 0.1778], ["Ga", 0.6667, 0.6667, 0.1778], ["Ga", 0.8333, 1.0, 0.1778], ["Ga", 0.6667, 0.1667, 0.1778], ["Ga", 0.8333, 0.5, 0.1778], ["Ga", 0.0, 0.8333, 0.1778], ["Ga", 1.0, 0.3333, 0.1778], ["N", 0.0, 0.5, 0.1924], ["N", 0.1667, 0.8333, 0.1924], ["N", 0.0, 0.0, 0.1924], ["N", 0.1667, 0.3333, 0.1924], ["N", 0.3333, 0.6667, 0.1924], ["N", 0.3333, 0.1667, 0.1924], ["N", 0.5, 0.5, 0.1924], ["N", 0.6667, 0.8333, 0.1924], ["N", 0.5, 0.0, 0.1924], ["N", 0.6667, 0.3333, 0.1924], ["N", 0.8333, 0.6667, 0.1924], ["N", 0.8333, 0.1667, 0.1924], ["Ga", 0.0, 0.5, 0.2371], ["Ga", 0.1667, 0.8333, 0.2371], ["Ga", 0.0, 0.0, 0.2371], ["Ga", 0.1667, 0.3333, 0.2371], ["Ga", 0.3333, 0.6667, 0.2371], ["Ga", 0.3333, 0.1667, 0.2371], ["Ga", 0.5, 0.5, 0.2371], ["Ga", 0.6667, 0.8333, 0.2371], ["Ga", 0.5, 0.0, 0.2371], ["Ga", 0.6667, 0.3333, 0.2371], ["Ga", 0.8333, 0.6667, 0.2371], ["Ga", 0.8333, 0.1667, 0.2371], ["N", 0.1667, 0.6667, 0.2517], ["N", 0.3333, 1.0, 0.2517], ["N", 0.1667, 0.1667, 0.2517], ["N", 0.3333, 0.5, 0.2517], ["N", 0.5, 0.8333, 0.2517], ["N", 0.5, 0.3333, 0.2517], ["N", 0.6667, 0.6667, 0.2517], ["N", 0.8333, 1.0, 0.2517], ["N", 0.6667, 0.1667, 0.2517], ["N", 0.8333, 0.5, 0.2517], ["N", 0.0, 0.8333, 0.2517], ["N", 1.0, 0.3333, 0.2517], ["H", 0.3333, 1.0, 0.275], ["H", 0.1667, 0.1667, 0.275], ["H", 0.3333, 0.5, 0.275], ["H", 0.5, 0.8333, 0.275], ["H", 0.6667, 0.6667, 0.275], ["H", 0.6667, 0.1667, 0.275], ["H", 0.8333, 0.5, 0.275], ["H", 0.0, 0.8333, 0.275], ["H", 1.0, 0.3333, 0.275], ["O", 0.3531, 0.2279, 0.8908], ["O", 0.0591, 0.4278, 0.8574], ["Zr", 0.8059, 0.9462, 0.9198], ["Ti", 0.9992, 0.3449, 0.7061], ["O", 0.9485, 0.6617, 0.7798], ["O", 0.8086, 0.7737, 0.7333], ["Zr", 0.5735, 0.3822, 0.8793], ["O", 0.0445, 0.188, 0.8454], ["Ti", 0.8535, 0.5237, 0.936], ["Ti", 0.6562, 0.6433, 0.7086], ["Ti", 0.812, 0.7615, 0.8613], ["O", 0.8666, 0.3348, 0.9076], ["Zr", 0.6303, 0.1784, 0.8214], ["O", 0.7066, 0.3394, 0.7874], ["O", 0.4939, 0.3988, 0.7819], ["O", 0.9284, 0.1395, 0.9029], ["O", 0.4638, 0.4881, 0.9591], ["O", 0.2152, 0.0943, 0.8442], ["O", 0.3379, 0.5864, 0.7853], ["O", 0.8946, 0.8329, 0.9012], ["O", 0.6584, 0.8509, 0.9561], ["Ti", 0.217, 0.2516, 0.8673], ["O", 0.0214, 0.6831, 0.913], ["O", 0.439, 0.1482, 0.7882], ["Ti", 0.6765, 0.1384, 0.7073], ["Ti", 0.9951, 0.8054, 0.7492], ["Ti", 0.9045, 0.2227, 0.7668], ["O", 0.3359, 0.2072, 0.9562], ["O", 0.3117, 0.3333, 0.731], ["O", 0.0293, 0.9859, 0.7348], ["O", 0.6781, 0.4766, 0.7313], ["O", 0.2889, 0.1442, 0.6816], ["O", 0.1419, 0.819, 0.9604], ["Ti", 0.0718, 0.0669, 0.8138], ["Zr", 0.1914, 0.4779, 0.8181], ["Ti", 0.4774, 0.7383, 0.7687], ["O", 0.5154, 0.2845, 0.8387], ["O", 0.3214, 0.4004, 0.8415], ["O", 0.1921, 0.3286, 0.9032], ["Zr", 0.3317, 0.5041, 0.7125], ["O", 0.19, 0.8222, 0.6797], ["Ti", 0.8178, 0.4903, 0.7054], ["O", 0.1578, 0.5626, 0.9082], ["O", 0.3348, 0.7188, 0.9621], ["O", 0.4732, 0.8893, 0.7943], ["O", 0.5495, 0.1886, 0.8999], ["O", 0.9762, 0.6547, 0.7237], ["O", 0.696, 0.3211, 0.6839], ["Zr", 0.0412, 0.3468, 0.9288], ["O", 0.7411, 0.0216, 0.7269], ["O", 0.7085, 0.8114, 0.6847], ["O", 0.9468, 0.6972, 0.8486], ["Zr", 0.0674, 0.6147, 0.8704], ["O", 0.0092, 0.2128, 0.7323], ["O", 0.5541, 0.0219, 0.6812], ["O", 0.9277, 0.0754, 0.7874], ["O", 0.8523, 0.2027, 0.681], ["O", 0.7529, 0.4972, 0.9027], ["Zr", 0.6814, 0.185, 0.9318], ["O", 0.0175, 0.5099, 0.9576], ["Ti", 0.3425, 0.3507, 0.9351], ["O", 0.8593, 0.193, 0.9573], ["O", 0.848, 0.6583, 0.9582], ["O", 0.2467, 0.8725, 0.8018], ["O", 0.2246, 0.8163, 0.8649], ["Zr", 0.8886, 0.2299, 0.8646], ["Ti", 0.0499, 0.7532, 0.8107], ["O", 0.649, 0.5909, 0.8548], ["O", 0.993, 0.4999, 0.6826], ["O", 0.4566, 0.0092, 0.847], ["O", 0.3436, 0.8757, 0.9171], ["Zr", 0.4973, 0.6367, 0.8737], ["Zr", 0.3442, 0.0327, 0.8844], ["O", 0.9784, 0.0307, 0.6815], ["O", 0.0448, 0.908, 0.7927], ["O", 0.6859, 0.8127, 0.881], ["O", 0.3757, 0.6797, 0.8444], ["Ti", 0.3859, 0.2692, 0.8076], ["O", 0.8619, 0.9013, 0.8334], ["O", 0.1804, 0.346, 0.9595], ["O", 0.499, 0.5261, 0.6827], ["O", 0.7658, 0.3092, 0.8503], ["O", 0.1685, 0.9784, 0.9091], ["O", 0.7333, 0.0626, 0.8412], ["O", 0.5476, 0.142, 0.7378], ["O", 0.5389, 0.0317, 0.9604], ["Ti", 0.852, 0.9511, 0.714], ["O", 0.3795, 0.7959, 0.7402], ["O", 0.784, 0.6072, 0.6807], ["O", 0.6491, 0.9998, 0.9114], ["O", 0.4533, 0.7099, 0.9107], ["O", 0.1906, 0.8713, 0.742], ["Ti", 0.4997, 0.8562, 0.9341], ["O", 0.7315, 0.1194, 0.7866], ["Zr", 0.1836, 0.7031, 0.7117], ["Ti", 0.2003, 0.7106, 0.9351], ["Ti", 0.7596, 0.9704, 0.8073], ["O", 0.153, 0.5014, 0.7274], ["O", 0.1363, 0.6345, 0.8231], ["Ti", 0.0312, 0.8574, 0.9311], ["O", 0.3124, 0.6488, 0.6829], ["O", 0.7131, 0.3574, 0.9586], ["O", 0.2058, 0.2096, 0.7926], ["O", 0.9628, 0.9602, 0.9548], ["O", 0.0253, 0.3574, 0.7914], ["O", 0.648, 0.8065, 0.7886], ["O", 0.5192, 0.6461, 0.7348], ["Ti", 0.345, 0.8281, 0.8311], ["Ti", 0.5871, 0.3188, 0.7604], ["O", 0.4773, 0.4764, 0.9005], ["Zr", 0.3786, 0.9602, 0.7632], ["Zr", 0.1677, 0.1645, 0.7103], ["O", 0.8526, 0.3237, 0.7324], ["O", 0.1621, 0.3345, 0.6829]]}, "structure_after_r2scan": {"lattice_angstrom": [[9.567, 5.524, 0.0], [-9.567, 5.524, 0.0], [0.0, 0.0, 43.818]], "sites_fractional": [["Ga", 0.9998, 0.499, 0.6394], ["Ga", 0.1686, 0.8319, 0.6395], ["Ga", 0.9963, 0.0006, 0.6401], ["Ga", 0.1655, 0.3307, 0.6393], ["Ga", 0.3298, 0.6636, 0.6412], ["Ga", 0.3291, 0.1608, 0.6413], ["Ga", 0.4988, 0.4981, 0.6404], ["Ga", 0.6684, 0.8282, 0.6424], ["Ga", 0.5028, 0.9982, 0.6401], ["Ga", 0.6676, 0.3276, 0.6415], ["Ga", 0.8289, 0.6596, 0.6395], ["Ga", 0.8336, 0.1673, 0.6391], ["N", 0.1655, 0.6636, 0.6247], ["N", 0.3364, 0.9991, 0.6257], ["N", 0.1641, 0.164, 0.6251], ["N", 0.3326, 0.4976, 0.6258], ["N", 0.5011, 0.8285, 0.6273], ["N", 0.4998, 0.33, 0.6277], ["N", 0.6652, 0.6636, 0.6254], ["N", 0.828, 0.9967, 0.6258], ["N", 0.6668, 0.1651, 0.6247], ["N", 0.8318, 0.4956, 0.6253], ["N", 0.9971, 0.8314, 0.6273], ["N", 0.0012, 0.3333, 0.625], ["Ga", 0.1667, 0.666, 0.5809], ["Ga", 0.3343, 0.0004, 0.5813], ["Ga", 0.1665, 0.1666, 0.581], ["Ga", 0.3332, 0.5, 0.5813], ["Ga", 0.5005, 0.8325, 0.582], ["Ga", 0.5002, 0.3328, 0.5821], ["Ga", 0.6663, 0.6667, 0.5811], ["Ga", 0.832, 0.9993, 0.5813], ["Ga", 0.6666, 0.1668, 0.5809], ["Ga", 0.833, 0.499, 0.581], ["Ga", 0.9996, 0.8332, 0.5817], ["Ga", 0.0004, 0.3336, 0.5808], ["N", 0.0, 0.5, 0.5664], ["N", 0.1667, 0.8333, 0.5664], ["N", 0.0, 0.0, 0.5664], ["N", 0.1667, 0.3333, 0.5664], ["N", 0.3333, 0.6667, 0.5664], ["N", 0.3333, 0.1667, 0.5664], ["N", 0.5, 0.5, 0.5664], ["N", 0.6667, 0.8333, 0.5664], ["N", 0.5, 0.0, 0.5664], ["N", 0.6667, 0.3333, 0.5664], ["N", 0.8333, 0.6667, 0.5664], ["N", 0.8333, 0.1667, 0.5664], ["Ga", 0.0, 0.5, 0.5218], ["Ga", 0.1667, 0.8333, 0.5218], ["Ga", 0.0, 0.0, 0.5218], ["Ga", 0.1667, 0.3333, 0.5218], ["Ga", 0.3333, 0.6667, 0.5218], ["Ga", 0.3333, 0.1667, 0.5218], ["Ga", 0.5, 0.5, 0.5218], ["Ga", 0.6667, 0.8333, 0.5218], ["Ga", 0.5, 0.0, 0.5218], ["Ga", 0.6667, 0.3333, 0.5218], ["Ga", 0.8333, 0.6667, 0.5218], ["Ga", 0.8333, 0.1667, 0.5218], ["N", 0.1667, 0.6667, 0.5072], ["N", 0.3333, 1.0, 0.5072], ["N", 0.1667, 0.1667, 0.5072], ["N", 0.3333, 0.5, 0.5072], ["N", 0.5, 0.8333, 0.5072], ["N", 0.5, 0.3333, 0.5072], ["N", 0.6667, 0.6667, 0.5072], ["N", 0.8333, 1.0, 0.5072], ["N", 0.6667, 0.1667, 0.5072], ["N", 0.8333, 0.5, 0.5072], ["N", 0.0, 0.8333, 0.5072], ["N", 1.0, 0.3333, 0.5072], ["Ga", 0.1667, 0.6667, 0.4625], ["Ga", 0.3333, 1.0, 0.4625], ["Ga", 0.1667, 0.1667, 0.4625], ["Ga", 0.3333, 0.5, 0.4625], ["Ga", 0.5, 0.8333, 0.4625], ["Ga", 0.5, 0.3333, 0.4625], ["Ga", 0.6667, 0.6667, 0.4625], ["Ga", 0.8333, 1.0, 0.4625], ["Ga", 0.6667, 0.1667, 0.4625], ["Ga", 0.8333, 0.5, 0.4625], ["Ga", 0.0, 0.8333, 0.4625], ["Ga", 1.0, 0.3333, 0.4625], ["N", 0.0, 0.5, 0.4479], ["N", 0.1667, 0.8333, 0.4479], ["N", 0.0, 0.0, 0.4479], ["N", 0.1667, 0.3333, 0.4479], ["N", 0.3333, 0.6667, 0.4479], ["N", 0.3333, 0.1667, 0.4479], ["N", 0.5, 0.5, 0.4479], ["N", 0.6667, 0.8333, 0.4479], ["N", 0.5, 0.0, 0.4479], ["N", 0.6667, 0.3333, 0.4479], ["N", 0.8333, 0.6667, 0.4479], ["N", 0.8333, 0.1667, 0.4479], ["Ga", 0.0, 0.5, 0.4032], ["Ga", 0.1667, 0.8333, 0.4032], ["Ga", 0.0, 0.0, 0.4032], ["Ga", 0.1667, 0.3333, 0.4032], ["Ga", 0.3333, 0.6667, 0.4032], ["Ga", 0.3333, 0.1667, 0.4032], ["Ga", 0.5, 0.5, 0.4032], ["Ga", 0.6667, 0.8333, 0.4032], ["Ga", 0.5, 0.0, 0.4032], ["Ga", 0.6667, 0.3333, 0.4032], ["Ga", 0.8333, 0.6667, 0.4032], ["Ga", 0.8333, 0.1667, 0.4032], ["N", 0.1667, 0.6667, 0.3886], ["N", 0.3333, 1.0, 0.3886], ["N", 0.1667, 0.1667, 0.3886], ["N", 0.3333, 0.5, 0.3886], ["N", 0.5, 0.8333, 0.3886], ["N", 0.5, 0.3333, 0.3886], ["N", 0.6667, 0.6667, 0.3886], ["N", 0.8333, 1.0, 0.3886], ["N", 0.6667, 0.1667, 0.3886], ["N", 0.8333, 0.5, 0.3886], ["N", 0.0, 0.8333, 0.3886], ["N", 1.0, 0.3333, 0.3886], ["H", 0.3333, 1.0, 0.3653], ["H", 0.1667, 0.1667, 0.3653], ["H", 0.3333, 0.5, 0.3653], ["H", 0.5, 0.8333, 0.3653], ["H", 0.6667, 0.6667, 0.3653], ["H", 0.6667, 0.1667, 0.3653], ["H", 0.8333, 0.5, 0.3653], ["H", 0.0, 0.8333, 0.3653], ["H", 1.0, 0.3333, 0.3653], ["Ga", 0.003, 0.5023, 0.0003], ["Ga", 0.1657, 0.8347, 0.0019], ["Ga", 0.9956, 0.9979, 0.9975], ["Ga", 0.1694, 0.3366, 0.0014], ["Ga", 0.3341, 0.6709, 0.0029], ["Ga", 0.3348, 0.1728, 0.9973], ["Ga", 0.499, 0.502, 0.9996], ["Ga", 0.6663, 0.8363, 0.9987], ["Ga", 0.5037, 0.0055, 0.0015], ["Ga", 0.672, 0.3381, 0.0007], ["Ga", 0.835, 0.6683, 0.0001], ["Ga", 0.8375, 0.1709, 0.9991], ["N", 0.1659, 0.6685, 0.0161], ["N", 0.3342, 0.0053, 0.0134], ["N", 0.1642, 0.1645, 0.0132], ["N", 0.3346, 0.5038, 0.0156], ["N", 0.5031, 0.8376, 0.0154], ["N", 0.5028, 0.3359, 0.0138], ["N", 0.6675, 0.6694, 0.0133], ["N", 0.8336, 0.002, 0.0135], ["N", 0.6722, 0.1721, 0.0151], ["N", 0.8373, 0.504, 0.0151], ["N", 0.9987, 0.8363, 0.0148], ["N", 0.0023, 0.3361, 0.0149], ["Ga", 0.166, 0.6664, 0.06], ["Ga", 0.3336, 0.0015, 0.0587], ["Ga", 0.1659, 0.1654, 0.0584], ["Ga", 0.3336, 0.5003, 0.0597], ["Ga", 0.5012, 0.8342, 0.0596], ["Ga", 0.5002, 0.3333, 0.0587], ["Ga", 0.6667, 0.6672, 0.0585], ["Ga", 0.8337, 0.0003, 0.0584], ["Ga", 0.6682, 0.1678, 0.0593], ["Ga", 0.8341, 0.5006, 0.0594], ["Ga", 0.9993, 0.834, 0.0591], ["Ga", 1.0, 0.3336, 0.0592], ["N", 0.0, 0.5, 0.0739], ["N", 0.1667, 0.8333, 0.0739], ["N", 0.0, 0.0, 0.0739], ["N", 0.1667, 0.3333, 0.0739], ["N", 0.3333, 0.6667, 0.0739], ["N", 0.3333, 0.1667, 0.0739], ["N", 0.5, 0.5, 0.0739], ["N", 0.6667, 0.8333, 0.0739], ["N", 0.5, 0.0, 0.0739], ["N", 0.6667, 0.3333, 0.0739], ["N", 0.8333, 0.6667, 0.0739], ["N", 0.8333, 0.1667, 0.0739], ["Ga", 0.0, 0.5, 0.1185], ["Ga", 0.1667, 0.8333, 0.1185], ["Ga", 0.0, 0.0, 0.1185], ["Ga", 0.1667, 0.3333, 0.1185], ["Ga", 0.3333, 0.6667, 0.1185], ["Ga", 0.3333, 0.1667, 0.1185], ["Ga", 0.5, 0.5, 0.1185], ["Ga", 0.6667, 0.8333, 0.1185], ["Ga", 0.5, 0.0, 0.1185], ["Ga", 0.6667, 0.3333, 0.1185], ["Ga", 0.8333, 0.6667, 0.1185], ["Ga", 0.8333, 0.1667, 0.1185], ["N", 0.1667, 0.6667, 0.1332], ["N", 0.3333, 1.0, 0.1332], ["N", 0.1667, 0.1667, 0.1332], ["N", 0.3333, 0.5, 0.1332], ["N", 0.5, 0.8333, 0.1332], ["N", 0.5, 0.3333, 0.1332], ["N", 0.6667, 0.6667, 0.1332], ["N", 0.8333, 1.0, 0.1332], ["N", 0.6667, 0.1667, 0.1332], ["N", 0.8333, 0.5, 0.1332], ["N", 0.0, 0.8333, 0.1332], ["N", 1.0, 0.3333, 0.1332], ["Ga", 0.1667, 0.6667, 0.1778], ["Ga", 0.3333, 1.0, 0.1778], ["Ga", 0.1667, 0.1667, 0.1778], ["Ga", 0.3333, 0.5, 0.1778], ["Ga", 0.5, 0.8333, 0.1778], ["Ga", 0.5, 0.3333, 0.1778], ["Ga", 0.6667, 0.6667, 0.1778], ["Ga", 0.8333, 1.0, 0.1778], ["Ga", 0.6667, 0.1667, 0.1778], ["Ga", 0.8333, 0.5, 0.1778], ["Ga", 0.0, 0.8333, 0.1778], ["Ga", 1.0, 0.3333, 0.1778], ["N", 0.0, 0.5, 0.1924], ["N", 0.1667, 0.8333, 0.1924], ["N", 0.0, 0.0, 0.1924], ["N", 0.1667, 0.3333, 0.1924], ["N", 0.3333, 0.6667, 0.1924], ["N", 0.3333, 0.1667, 0.1924], ["N", 0.5, 0.5, 0.1924], ["N", 0.6667, 0.8333, 0.1924], ["N", 0.5, 0.0, 0.1924], ["N", 0.6667, 0.3333, 0.1924], ["N", 0.8333, 0.6667, 0.1924], ["N", 0.8333, 0.1667, 0.1924], ["Ga", 0.0, 0.5, 0.2371], ["Ga", 0.1667, 0.8333, 0.2371], ["Ga", 0.0, 0.0, 0.2371], ["Ga", 0.1667, 0.3333, 0.2371], ["Ga", 0.3333, 0.6667, 0.2371], ["Ga", 0.3333, 0.1667, 0.2371], ["Ga", 0.5, 0.5, 0.2371], ["Ga", 0.6667, 0.8333, 0.2371], ["Ga", 0.5, 0.0, 0.2371], ["Ga", 0.6667, 0.3333, 0.2371], ["Ga", 0.8333, 0.6667, 0.2371], ["Ga", 0.8333, 0.1667, 0.2371], ["N", 0.1667, 0.6667, 0.2517], ["N", 0.3333, 1.0, 0.2517], ["N", 0.1667, 0.1667, 0.2517], ["N", 0.3333, 0.5, 0.2517], ["N", 0.5, 0.8333, 0.2517], ["N", 0.5, 0.3333, 0.2517], ["N", 0.6667, 0.6667, 0.2517], ["N", 0.8333, 1.0, 0.2517], ["N", 0.6667, 0.1667, 0.2517], ["N", 0.8333, 0.5, 0.2517], ["N", 0.0, 0.8333, 0.2517], ["N", 1.0, 0.3333, 0.2517], ["H", 0.3333, 1.0, 0.275], ["H", 0.1667, 0.1667, 0.275], ["H", 0.3333, 0.5, 0.275], ["H", 0.5, 0.8333, 0.275], ["H", 0.6667, 0.6667, 0.275], ["H", 0.6667, 0.1667, 0.275], ["H", 0.8333, 0.5, 0.275], ["H", 0.0, 0.8333, 0.275], ["H", 1.0, 0.3333, 0.275], ["O", 0.3462, 0.2133, 0.8881], ["O", 0.0505, 0.4198, 0.8571], ["Zr", 0.8009, 0.94, 0.92], ["Ti", 0.997, 0.3407, 0.7059], ["O", 0.9453, 0.6487, 0.7792], ["O", 0.8044, 0.7663, 0.7333], ["Zr", 0.5645, 0.3703, 0.8788], ["O", 0.037, 0.1833, 0.8436], ["Ti", 0.8471, 0.5175, 0.9356], ["Ti", 0.6523, 0.6313, 0.7095], ["Ti", 0.8065, 0.7553, 0.8612], ["O", 0.8614, 0.3277, 0.9071], ["Zr", 0.6205, 0.169, 0.8208], ["O", 0.7008, 0.3331, 0.7869], ["O", 0.4876, 0.3938, 0.7807], ["O", 0.922, 0.1309, 0.9019], ["O", 0.4632, 0.4888, 0.9588], ["O", 0.191, 0.0735, 0.8443], ["O", 0.3299, 0.5778, 0.7852], ["O", 0.889, 0.8257, 0.9013], ["O", 0.6546, 0.8467, 0.9563], ["Ti", 0.2071, 0.2361, 0.8667], ["O", 0.0149, 0.6739, 0.913], ["O", 0.4352, 0.1433, 0.7877], ["Ti", 0.6741, 0.1351, 0.707], ["Ti", 0.9919, 0.802, 0.7494], ["Ti", 0.9003, 0.2156, 0.7663], ["O", 0.3338, 0.2068, 0.9558], ["O", 0.3084, 0.3284, 0.7303], ["O", 0.0252, 0.9786, 0.7336], ["O", 0.6729, 0.4722, 0.7306], ["O", 0.2847, 0.1391, 0.6814], ["O", 0.1357, 0.8101, 0.9604], ["Ti", 0.062, 0.054, 0.8135], ["Zr", 0.1849, 0.4679, 0.8182], ["Ti", 0.4705, 0.7291, 0.7686], ["O", 0.511, 0.2799, 0.8375], ["O", 0.3114, 0.3813, 0.8394], ["O", 0.1853, 0.3171, 0.9027], ["Zr", 0.3286, 0.4994, 0.712], ["O", 0.1856, 0.8176, 0.6797], ["Ti", 0.8178, 0.4862, 0.7054], ["O", 0.1527, 0.5545, 0.9079], ["O", 0.3295, 0.7095, 0.962], ["O", 0.4673, 0.8821, 0.795], ["O", 0.5443, 0.1801, 0.9], ["O", 0.9725, 0.6486, 0.7236], ["O", 0.6943, 0.3171, 0.6836], ["Zr", 0.0365, 0.339, 0.928], ["O", 0.7404, 0.0188, 0.7262], ["O", 0.7065, 0.8057, 0.6846], ["O", 0.9402, 0.6884, 0.8484], ["Zr", 0.0594, 0.6062, 0.8704], ["O", 0.0087, 0.2115, 0.7323], ["O", 0.5526, 0.0187, 0.6808], ["O", 0.9197, 0.0663, 0.7863], ["O", 0.8509, 0.2002, 0.6806], ["O", 0.7436, 0.4873, 0.9027], ["Zr", 0.6766, 0.1784, 0.9318], ["O", 0.0139, 0.5051, 0.9574], ["Ti", 0.3387, 0.3511, 0.9357], ["O", 0.856, 0.186, 0.9568], ["O", 0.8429, 0.6536, 0.9578], ["O", 0.2395, 0.8641, 0.8017], ["O", 0.2193, 0.8065, 0.8653], ["Zr", 0.8805, 0.2216, 0.8638], ["Ti", 0.0415, 0.7401, 0.8102], ["O", 0.6434, 0.5856, 0.8549], ["O", 0.9909, 0.4968, 0.6824], ["O", 0.4474, 0.0019, 0.8467], ["O", 0.3385, 0.8667, 0.9178], ["Zr", 0.4929, 0.6316, 0.874], ["Zr", 0.3381, 0.0176, 0.8854], ["O", 0.9747, 0.0286, 0.6812], ["O", 0.0314, 0.8932, 0.7913], ["O", 0.6816, 0.8082, 0.8808], ["O", 0.3681, 0.6674, 0.8445], ["Ti", 0.3798, 0.2678, 0.8068], ["O", 0.8548, 0.8932, 0.8327], ["O", 0.1774, 0.3461, 0.9594], ["O", 0.4962, 0.5212, 0.6826], ["O", 0.7574, 0.3, 0.8497], ["O", 0.1627, 0.969, 0.9096], ["O", 0.7246, 0.0541, 0.8406], ["O", 0.5438, 0.1368, 0.7373], ["O", 0.5338, 0.0266, 0.9603], ["Ti", 0.8455, 0.9416, 0.713], ["O", 0.3761, 0.79, 0.7405], ["O", 0.7822, 0.6024, 0.6806], ["O", 0.6429, 0.9918, 0.9115], ["O", 0.4497, 0.7026, 0.9112], ["O", 0.1871, 0.8661, 0.7421], ["Ti", 0.4942, 0.8491, 0.9345], ["O", 0.7254, 0.113, 0.786], ["Zr", 0.1806, 0.6989, 0.7116], ["Ti", 0.1919, 0.6989, 0.9357], ["Ti", 0.7518, 0.9643, 0.8065], ["O", 0.1499, 0.4972, 0.7269], ["O", 0.1319, 0.6274, 0.8234], ["Ti", 0.0236, 0.8487, 0.9313], ["O", 0.3095, 0.6452, 0.6827], ["O", 0.71, 0.3512, 0.9585], ["O", 0.1991, 0.1904, 0.7911], ["O", 0.9594, 0.9553, 0.9549], ["O", 0.0213, 0.3504, 0.7909], ["O", 0.6422, 0.7996, 0.7876], ["O", 0.5146, 0.6385, 0.7348], ["Ti", 0.337, 0.8184, 0.8307], ["Ti", 0.5814, 0.3119, 0.7601], ["O", 0.4663, 0.4638, 0.8996], ["Zr", 0.3745, 0.9544, 0.7633], ["Zr", 0.1633, 0.1594, 0.7101], ["O", 0.8484, 0.3183, 0.732], ["O", 0.1589, 0.331, 0.6825]]}, "definitions": "The barrier for holes is the channel's valence edge less the insulator's, and that for electrons is the insulator's conduction edge less the channel's. By our own rule, the glass's valence edge passes over one filled level for every 20 anions, which in oxides usually puts it 0.2 to 0.7 eV under the highest, and with nitrogen can put it further. Its conduction edge passes over up to as many empty levels that are spread over fewer than ten atoms.", "run_times": ["r²SCAN and HSE06 on the channel's crystal (4 atoms): 11 s on 16 vCPUs (Intel Xeon).", "melt, quench and vibrations of the glass with PET-MAD, 6 runs (105 atoms): 2,243 to 2,755 s each on 4 vCPUs (AMD EPYC).", "r²SCAN relaxation of the glass in the DFT code, 6 runs (105 atoms): 144 to 437 s each on 16 vCPUs (AMD EPYC, Intel Xeon).", "levels of the glass in the DFT code, once with HSE06 and twice with dielectric-dependent PBE0, 6 runs (105 atoms): 324 to 544 s each on 16 vCPUs (AMD EPYC, Intel Xeon).", "melt and quench of the insulator on the channel with PET-MAD, 10 runs (282 atoms): 797 to 4,370 s each on 16 vCPUs (AMD EPYC, Intel Xeon).", "r²SCAN relaxation of the stack in the DFT code, 10 runs (372 atoms): 378 to 1,005 s each on 16 vCPUs (AMD EPYC, Intel Xeon)."]}